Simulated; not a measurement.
{"formula": "Fr3V3O8", "space_group": "P-3m1", "property": "magnetic ground state among collinear orders", "method": {"name": "r²SCAN+U (U = 1 eV on V)", "program": "dft", "known_error": "On oxides and halides with a U in our tests, it told rightly whether a magnet has a net moment or is an antiferromagnet in 158 of 184, missed measured ordered moments by 0.3 μB on average, and gave an order to 10 of 11 that really have none."}, "notes": ["The moments are spins alone, and a site's is that within a sphere whose radius is about 0.4 of its atom's shortest bond.", "A label such as V1 counts that element's sites, in the structure's order.", "The values with spin–orbit coupling rest on a further run, with no atom moved and the spins started along c. All the others leave it out.", "Nearly all the compounds of Fr from which the hull is built are copies of like elements' compounds, so a missing competing phase is likelier than usual.", "In our tests on oxides, the gap in r²SCAN with a U missed measured ones by 0.5 eV on average, and was about as often too wide as too narrow.", "The nearest spins form triangles, whose three spins can't all be opposed. So a non-collinear order, which this search leaves out, may be lower."], "caution": "Some of these results are doubtful; see the notes after them.", "values": {"magnetic_order": "antiferromagnetic", "kind_of_order_is_decided_in_this_method": true, "net_moment_μB_per_formula_unit": 0.0, "site_moments_μB": {"V1": [1.51, -1.51]}, "with_spin_orbit": {"sizes_of_spin_moments_μB": {"V": {"from": 0.02, "to": 1.51}}}, "without_it_on_the_same_k_points": {"sizes_of_spin_moments_μB": {"V": {"from": 0.02, "to": 1.51}}}, "list_of_orders": [{"order": "the ground state's order (spins opposed in 2/3 of the V1–V1 pairs at 5.83 Å and all at 8.56 Å)", "energy_meV_per_magnetic_atom": -2.2}, {"order": "spins opposed in 2/3 of the V1–V1 pairs at 5.83 Å and none at 8.56 Å", "energy_meV_per_magnetic_atom": -2.0}, {"order": "spins opposed in none of the V1–V1 pairs at 5.83 Å and all at 8.56 Å", "energy_meV_per_magnetic_atom": 0.0}, {"order": "parallel spins", "energy_meV_per_magnetic_atom": 0}]}, "structure": {"cell": {"a": 5.832, "c": 8.56}, "sites": [["Fr", "1a", 0, 0, 0], ["Fr", "2d", "1/3", "2/3", 0.2444], ["V", "1b", 0, 0, 0.5], ["V", "2d", "1/3", "2/3", 0.6893], ["O", "2d", "1/3", "2/3", 0.885], ["O", "6i", 0.169, 0.831, 0.6299]], "relaxed_in": "r²SCAN+U (U = 1 eV on V)", "starting_structure": "a guess, made by putting other elements into another crystal's structure, with its cell estimated from like compounds, by learned potentials and a fit to DFT's volumes"}, "ground_state": {"method": "r²SCAN+U", "program": "dft", "energy_above_hull_meV_per_atom": 45}, "notes_on_the_results": {"notes": ["By their coarse meshes of k-points, the list's energies can be several meV off.", "Spins are opposed in 2/3 of the V1–V1 pairs at 5.83 Å. The spins form alternating (011) layers, 4.4 Å apart.", "This is the lowest state found from five collinear starts. The list's distances and energies, per magnetic atom, are from rougher runs with fewer k-points, on the structure relaxed from parallel spins. With the full k-points, and relaxed only where that promised a gain, this state lies 2.0 meV per magnetic atom below parallel spins. Relaxing this order promised next to no gain, so its structure is the one to which the parallel start relaxed. The list leaves out the state without moments, which lies at +1551. The atoms that count as magnetic here are 1/3 of the V.", "The electrons with a U may settle in several states, and this is the lowest that a search found in this cell. A run that starts from free atoms' orbitals, with high parallel spins, ends instead in a metal. Before DFT's relaxation, which may have begun from a structure that a learned potential had relaxed, that lies 15 meV per atom above the lowest state that a search of the orbitals finds."]}}